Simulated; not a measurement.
{"formula": "Ag2ZnAl", "space_group": "P4/mmm", "property": "plasma frequency and Fermi velocity", "method": {"name": "r²SCAN", "program": "The DFT code and BoltzTraP2 26.3.1", "known_error": "In our tests on 28 metals, its plasma frequencies missed the measured ones by 13% in the median and were mostly too high, most of all in the magnets Fe and FeSn, at 1.7 and 2.6 times the measured."}, "notes": ["BoltzTraP2 interpolated the bands from 315 irreducible k-points. The sums over the Fermi surface are at 300 K, without spin–orbit coupling. The plasma frequency is Drude's, unscreened. All electrons are taken to have one mean free path λ, which isn't calculated. Correlations that make electrons heavier are left out."], "values": {"plasma_frequency_eV": 8.03, "rms_fermi_velocity_1e5_m_per_s": 15.0, "resistivity_times_mean_free_path_1e-16_ohm_m2": 11.6, "lowest_plasma_frequency_eV": 8.02, "highest_plasma_frequency_eV": 8.05, "resistivity_times_mean_free_path_along_best_axis_1e-16_ohm_m2": 11.6, "resistivity_times_mean_free_path_along_worst_axis_1e-16_ohm_m2": 11.6}, "structure": {"cell": {"a": 4.484, "c": 3.131}, "sites": [["Ag", "2e", 0, 0.5, 0.5], ["Zn", "1a", 0, 0, 0], ["Al", "1c", 0.5, 0.5, 0]], "relaxed_in": "r²SCAN", "starting_structure": "a calculated one from the Alexandria database"}, "ground_state": {"method": "r²SCAN", "program": "dft", "energy_above_hull_meV_per_atom": 28, "magnetic_order": "none"}, "notes_on_the_results": {"notes": ["The plasma frequency is 8.02 eV in the ab plane and 8.05 along c, with a root mean square of 8.03. On their own k-mesh, these sums have 0.17 states per eV and atom at the Fermi level."]}, "run_times": {"this_property": ["r²SCAN single point with band energies, 3 runs (4 atoms, 648 k-points): from 8 s (bands at 125 k-points) to 12 s (bands at 320 k-points) on 4 vCPUs (Intel Xeon), summing to 32 s.", "BoltzTraP2, band interpolation and Boltzmann transport, 2 runs (4 atoms, 2 bands): 6 s (125 irreducible k-points) and 6 s (315 irreducible k-points) on 4 vCPUs (Intel Xeon).", "Together these used 2.9 vCPU-minutes."]}}